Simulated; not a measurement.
{"formula": "Mg3Si4O10(OH)2", "space_group": "P-1", "property": "spin–orbit splittings at the band edges", "method": {"name": "r²SCAN with spin–orbit coupling", "program": "dft", "known_error": "In our tests on 11 semiconductors with no atom heavier than tellurium, r²SCAN's split-off energies were typically 5% under the measured ones (in Carrier and Wei, arXiv:cond-mat/0403409), while its gaps are usually too narrow, and its spin splittings have had only one test against measurement (Sakano et al., arXiv:1205.3005)."}, "notes": ["The bands, and so the gap, were made self-consistent with spin–orbit coupling, with no atom moved.", "The crystal has an inversion, which with time reversal keeps every level twofold, so no band's spins are split.", "The remaining notes are on the crystal's structure and ground state.", "The gap in r²SCAN+rVV10 is typically 20 to 30% too narrow, by our tests."], "structure": {"cell": {"a": 5.274, "b": 5.273, "c": 9.343, "alpha": 84.03, "beta": 79.78, "gamma": 60.15}, "sites": [["Mg", "1a", 0, 0, 0], ["Mg", "2i", 0.3334, 0.3334, 0.9998], ["H", "2i", 0.0649, 0.3403, 0.7808], ["Si", "2i", 0.2464, 0.9888, 0.2952], ["Si", "2i", 0.4206, 0.6781, 0.7048], ["O", "2i", 0.0335, 0.3379, 0.8854], ["O", "2i", 0.1044, 0.8795, 0.6466], ["O", "2i", 0.2987, 0.9958, 0.1188], ["O", "2i", 0.3689, 0.6717, 0.8812], ["O", "2i", 0.3633, 0.1849, 0.3555], ["O", "2i", 0.4282, 0.6532, 0.3535]], "relaxed_in": "r²SCAN+rVV10", "starting_structure": "a measured one from the Crystallography Open Database"}, "values": {"r²SCAN_gap_without_the_coupling_eV": 6.17, "r²SCAN_gap_with_the_coupling_eV": 6.16, "valence_top_at": "Γ", "conduction_bottom_at": "Γ", "valence_spin_splitting_meV": 0, "valence_spin_splitting_coefficient_α_eV_Å": 0, "conduction_spin_splitting_meV": 0, "conduction_spin_splitting_coefficient_α_eV_Å": 0}, "ground_state": {"method": "r²SCAN+rVV10", "program": "dft", "energy_above_hull_meV_per_atom": 0, "magnetic_order": "none"}, "notes_on_the_results": {"notes": ["Without the coupling, neither edge is a threefold level that lies clear of the other bands, so no split-off energy is given."]}, "run_times": {"this_property": ["r²SCAN single point (21 atoms, 60 k-points): 14 s on 4 vCPUs (AMD EPYC).", "r²SCAN single point (21 atoms, 196 k-points): 12 s on 16 vCPUs (AMD EPYC).", "r²SCAN single point with band energies, 2 runs (21 atoms, 60 k-points): 6 s (bands at 14 k-points) and 15 s (bands at 169 k-points) on 16 vCPUs (AMD EPYC).", "r²SCAN+SOC single point with band energies (21 atoms, 60 k-points, with a search for the band edges over many further k-points): 19 s on 16 vCPUs (AMD EPYC).", "Together these used 15 vCPU-minutes."]}}